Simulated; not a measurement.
{"formula": "La2Co2PdP4", "space_group": "P-4m2", "property": "magnetic ground state among collinear orders", "method": {"name": "r²SCAN", "program": "dft", "known_error": "On metals of V to Ni other than oxides and halides in our tests, it told rightly whether a magnet has a net moment or is an antiferromagnet in 82 of 96, made strong magnets' net moments 14% too large on average, and gave moments to 13 of 22 that have no magnetic order. Its competing phases and elements may have used any of our builds. Put on one zero, their energies agreed within 0.13 meV per atom in nine of ten, but about one magnetic run in fifty ended in another state."}, "notes": ["The moments are spins alone, and a site's is that within a sphere whose radius is about 0.4 of its atom's shortest bond.", "A label such as Co1 counts that element's sites, in the structure's order.", "r²SCAN puts the magnetic metals Cr, Fe and Co too low in energy beside many of their compounds, so one that has been made can seem unstable, most of all where that element is among its competing phases.", "Plain r²SCAN's moments in the antiferromagnetic metals that we tested were about right where the measured ones are large, but 1 to 2 μB too high where those are about 2 μB or less. Plain r²SCAN also gives moments, small or large, to many metals that have no magnetic order."], "caution": "Some of these results are doubtful; see the notes after them.", "structure": {"cell": {"a": 4.029, "c": 9.662}, "sites": [["La", "2g", 0, 0.5, 0.2552], ["Co", "1a", 0, 0, 0], ["Co", "1b", 0.5, 0.5, 0], ["Pd", "1c", 0.5, 0.5, 0.5], ["P", "2g", 0, 0.5, 0.6436], ["P", "2g", 0, 0.5, 0.8883]], "relaxed_in": "r²SCAN", "starting_structure": "a calculated one, made by putting other elements into a structure from the Materials Project or the Crystallography Open Database and relaxing it with the learned potential PET-OMat"}, "values": {"magnetic_order": "antiferromagnetic", "kind_of_order_is_decided_in_this_method": false, "net_moment_μB_per_formula_unit": 0.0, "site_moments_μB": {"Co1": [0.86, -0.86], "Co2": [0.99, -0.99]}, "list_of_orders": [{"order": "the ground state's order (spins opposed in none of the Co1–Co2 pairs at 2.85 Å, none of the Co1–Co1 pairs at 4.03 Å and all at 9.66 Å)", "energy_meV_per_magnetic_atom": -1.8}, {"order": "parallel spins", "energy_meV_per_magnetic_atom": 0}, {"order": "spins opposed in 1/4 of the Co1–Co2 pairs at 2.85 Å, half of the Co1–Co1 pairs at 4.03 Å and none at 9.66 Å", "energy_meV_per_magnetic_atom": 47}]}, "ground_state": {"method": "r²SCAN", "program": "dft", "energy_above_hull_meV_per_atom": 62}, "notes_on_the_results": {"notes": ["By their coarse meshes of k-points, the list's energies can be several meV off.", "The magnetic order is undecided, since the lowest states are too close to rank with confidence. One of them has a net moment of 1.6 μB per formula unit, and the values are for another. Spins are parallel out to 9.01 Å, and opposed in all of the Co1–Co1 pairs at 9.66 Å and in all of the Co2–Co2 pairs at 9.66 Å. The spins form alternating (001) layers, 9.7 Å apart.", "This is the lowest state found from 11 collinear starts. The list's distances and energies, per Co, are from rougher runs with fewer k-points, on the structure relaxed from parallel spins. With the full k-points, and relaxed only where that promised a gain, this state lies 2.5 meV per Co below parallel spins. Relaxing this order promised next to no gain, so its structure is the one to which the parallel start relaxed. The list leaves out further states, from +62 up."]}}